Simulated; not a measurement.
{"formula": "Ti2PdAu2", "space_group": "C2/m", "property": "relaxed structure and formation energy", "method": {"name": "r²SCAN", "program": "our DFT code", "known_error": "On alloys and other crystals with few anions or none in our tests, it missed measured formation enthalpies by 0.05 eV per atom and volumes by 1.5% on average. Its competing phases and elements may have used any of our builds. Put on one zero, their energies agreed within 0.13 meV per atom in nine of ten, but about one magnetic run in fifty ended in another state."}, "notes": ["The values with spin–orbit coupling rest on a further run, with no atom moved and the spins started along c. All the others leave it out. In our tests on six compounds, our DFT code and VASP differed by 0.01 eV per atom on average in the coupling's effect on the formation energy.", "The hull is built from a list of measured and predicted phases of these elements, in the same method. Most of those were relaxed by a learned potential and then loosely by DFT, which in a few left the potential's cell as it was.", "In our tests the cohesive energies of 22 transition metals missed by 0.4 eV per atom on average, and a compound carries its elements' errors in proportion.", "The states at the Fermi level are averaged over about 0.1 eV.", "A label such as Ti1 counts that element's sites, in the structure's order.", "The formation energy is relative to ω-Ti (lower in r²SCAN than its usual form), fcc Pd (ferromagnetic in r²SCAN, unlike the real metal; the moments lower that metal by about 10 meV per Pd atom) and fcc Au.", "Our list of phases has no other structure of this formula, so none was compared.", "r²SCAN can give a metal moments that are too large, or that the real one lacks, and can choose the wrong order."], "caution": "Some of these results are doubtful; see the notes after them.", "values": {"formation_energy_eV_per_atom": -0.527, "energy_above_hull_meV_per_atom": 42, "cohesive_energy_eV_per_atom": 4.59, "band_gap_eV": 0.0, "states_at_fermi_level_per_eV_per_atom": 0.5, "unenhanced_sommerfeld_coefficient_mJ_per_K2_per_mol_of_atoms": 1.17, "density_g_per_cm3": 12.06, "volume_Å3_per_atom": 16.42, "magnetic_order": "antiferromagnetic", "kind_of_order_is_decided_in_this_method": false, "net_moment_μB_per_formula_unit": 0.0, "formation_energy_with_spin_orbit_eV_per_atom": -0.553, "band_gap_with_spin_orbit_eV": 0.0, "states_at_fermi_level_with_spin_orbit_per_eV_per_atom": 0.5, "dimensions_of_bonding": 3, "is_polar": false, "nearest_neighbours_Å": {"Ti–Pd": 2.68, "Ti–Au": 2.72}, "neighbours": {"Ti1": "3 Pd (2 at 2.68 and 1 at 2.91 Å), 7 Au at 2.78 to 2.86 Å and 3 Ti (2 at 3.22 and 1 at 3.43 Å)", "Ti2": "2 Pd at 2.70 Å, 5 Au (1 at 2.72, 2 at 2.76 and 2 at 2.89 Å) and 6 Ti at 2.83 to 3.43 Å", "Pd": "5 Ti (2 at 2.68, 2 at 2.70 and 1 at 2.91 Å), 5 Au (2 at 2.80, 1 at 2.81 and 2 at 2.85 Å) and 2 Pd at 3.22 Å", "Au1": "5 Ti (2 at 2.78, 2 at 2.83 and 1 at 2.86 Å), 5 Au (1 at 2.78, 2 at 2.84 and 2 at 3.22 Å) and 2 Pd at 2.80 Å", "Au2": "7 Ti at 2.72 to 2.89 Å, 3 Pd (1 at 2.81 and 2 at 2.85 Å) and 2 Au at 3.22 Å"}, "lowest_mixture_of_other_formulas": [{"formula": "TiPdAu", "space_group": "I4mm", "share_of_atoms": 0.6, "formation_energy_eV_per_atom": -0.63, "structure_is_from": "Alexandria"}, {"formula": "TiAu", "space_group": "Pmma", "share_of_atoms": 0.4, "formation_energy_eV_per_atom": -0.478, "structure_is_from": "the Materials Project"}], "energy_above_that_mixture_meV_per_atom": 42}, "structure": {"cell": {"a": 9.189, "b": 3.219, "c": 11.225, "beta": 98.5}, "sites": [["Ti", "4i", 0.048, 0, 0.3479], ["Ti", "4i", 0.1444, 0, 0.0644], ["Pd", "4i", 0.2651, 0, 0.7461], ["Au", "4i", 0.3525, 0, 0.4492], ["Au", "4i", 0.4376, 0, 0.1483]], "relaxed_in": "r²SCAN", "before_relaxation": {"source": "a calculated one from the Alexandria database", "space_group": "C2/m", "cell": {"a": 9.138, "b": 3.83, "c": 9.484, "beta": 92.41}, "sites": [["Ti", "4i", 0.0496, 0, 0.3518], ["Ti", "4i", 0.1564, 0, 0.0635], ["Pd", "4i", 0.2501, 0, 0.7587], ["Au", "4i", 0.3514, 0, 0.4494], ["Au", "4i", 0.4532, 0, 0.1451]]}}, "notes_on_the_results": {"notes": ["DFT reaches this structure both by itself and after a learned potential has taken the relaxation's first steps. No distortion of lower symmetry was looked for, except any that an order of spins or orbitals brings, so the crystal may be unstable against one.", "The crystal's relaxation moved far from the starting structure.", "The magnetic order is undecided, since the lowest states are too close to rank with confidence."]}, "run_times": {"relaxation_and_ground_state": ["The learned potential PET-MAD, first guess at the structure, which DFT may not use (10 atoms): 17 s on 4 vCPUs (AMD EPYC).", "Our DFT code, r²SCAN single point (10 atoms, 60 k-points, spin-polarised): 7.8 min on 4 vCPUs (Intel Xeon).", "Our DFT code, r²SCAN relaxation, 4 runs (10 atoms, spin-polarised): from 19 s (96 k-points, 3 steps) to 69 s (96 k-points, 13 steps) on 16 vCPUs (Intel Xeon), summing to 3.3 min.", "Our DFT code, r²SCAN single point, 2 runs (10 atoms): 24 s (240 k-points, light settings) and 27 s (72 k-points, spin-polarised) on 4 vCPUs (Intel Xeon).", "Our DFT code, r²SCAN single point, 24 runs (spin-polarised): from 12 s (10 atoms, 240 k-points, light settings) to 2.3 min (20 atoms, 320 k-points) on 16 vCPUs (Intel Xeon), summing to 21 min.", "Our DFT code, r²SCAN single point with band energies (20 atoms, 320 k-points, bands at 212 k-points, spin-polarised): 4.8 min on 16 vCPUs (Intel Xeon).", "Our DFT code, r²SCAN single point with density of states (20 atoms, 60 k-points, 480-point k-mesh for the density of states, spin-polarised): 79 s on 16 vCPUs (Intel Xeon).", "Our DFT code, r²SCAN+SOC single point with density of states (20 atoms, 60 k-points, 480-point k-mesh for the density of states): 5.5 min on 16 vCPUs (Intel Xeon).", "Together these used 10 vCPU-hours."]}}